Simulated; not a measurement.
{"series": "Wet etching by H₃PO₄, with 3 further water molecules: [M(OH)₃–OSi(OH)₃]⁻", "what_changes": "the element M", "about": "These values are gathered from the members' own records, and the series may have further members that aren't given here. A pair of members is compared in the methods that have both. The methods disagree on it if two put it in opposite orders, each by more than any stated margin, and it's otherwise too close to tell if one is within that margin. Signs are counted likewise. A percentage is null where the mean size is within the margin. Agreement between methods doesn't show that they're right.", "quantities": [{"quantity": "the free-energy barrier at 25 °C, in kJ/mol, as the largest rise from the separate reactants, their complex or an intermediate", "methods_and_checks": ["Each cluster is a free molecule, whose name gives the bond that breaks after a dash, or as atoms 1 and 2 of its SMILES, and one step's rate isn't a film's etch rate. The functionals' values are def2-TZVPD single points by PySCF 2.15.1, in SMD water unless another continuum is named, on B3LYP-D4's structures, which a learned potential proposed, and with B3LYP-D4's vibrations. Any CCSD(T) is Psi4 1.11's DLPNO, with MP2's correction to the basis limit and ωB97M-V's solvation. The separate reactants are the cluster alone, and the etchant with its waters, each at 1 mol/L but for water, which is pure. Every method's barrier is along the path whose top is the lowest found by ωB97M-V, though it may start from a minimum beside that path, and every method's highest free energy is on that same path, which needn't be the lowest by the other methods. These calculations missed their check against measurements. ωB97M-V's barriers are 13 kJ/mol (17%) off on average for molecules in water, and order 49 of 53 clearly different pairs rightly, but its differences are about as far off as the measured ones are large. Against films' etch rates it's 27 kJ/mol (30%) off for Si, Ge and their compounds, and 44 (54%) too low for metals' oxides. It orders only 24 of 35 clear pairs of films rightly, and wrongly makes nitride faster than silica in dilute HF, and Ge slower than Si in H₂O₂.", "A metal starts with at most four neighbours here, fewer than it has in many solids, and so may react far more easily than its film. Its levels include its uptake of water, which is taken to be fast, so they aren't like for like with a nonmetal's. It can take up only the case's own few waters, which it shares with any second metal, so it may still have too few."], "members": [{"member": "[Al(OH)₃–OSi(OH)₃]⁻", "note": "Binding first.", "ωB97M-V": 44.1, "PBE0-D3(BJ)": 48.3, "r²SCAN-D4": 44.0, "LC-ωPBE-D3(BJ)": 44.6, "ωB97M-V in C-PCM": 59.0}, {"member": "[Ga(OH)₃–OSi(OH)₃]⁻", "note": "Binding first.", "ωB97M-V": 36.5, "PBE0-D3(BJ)": 38.8, "r²SCAN-D4": 36.3, "LC-ωPBE-D3(BJ)": 38.5, "ωB97M-V in C-PCM": 52.8}, {"member": "[In(OH)₃–OSi(OH)₃]⁻", "note": "Binding first. Its record lists a doubt.", "ωB97M-V": 40.7, "PBE0-D3(BJ)": 34.3, "r²SCAN-D4": 38.0, "LC-ωPBE-D3(BJ)": 39.1, "ωB97M-V in C-PCM": 48.7}], "agreement": {"margin": 4.0, "all methods": {"on_each_member's_sign": {"agree": 3, "disagree": 0}, "on_each_pair's_order": {"agree": 1, "disagree": 1, "too_close_to_tell": 1}}, "PBE0-D3(BJ) against ωB97M-V": {"on_each_member's_sign": {"agree": 3, "disagree": 0}, "on_each_pair's_order": {"agree": 1, "disagree": 1, "too_close_to_tell": 1}, "mean_difference": 0.0333, "mean_absolute_difference_as_percent_of_the_mean_size": 10.6, "mean_absolute_difference_in_changes_between_members_as_percent_of_their_mean_size": 139.5}, "r²SCAN-D4 against ωB97M-V": {"on_each_member's_sign": {"agree": 3, "disagree": 0}, "on_each_pair's_order": {"agree": 1, "disagree": 0, "too_close_to_tell": 2}, "mean_difference": -1.0, "mean_absolute_difference_as_percent_of_the_mean_size": 2.5, "mean_absolute_difference_in_changes_between_members_as_percent_of_their_mean_size": 34.2}, "LC-ωPBE-D3(BJ) against ωB97M-V": {"on_each_member's_sign": {"agree": 3, "disagree": 0}, "on_each_pair's_order": {"agree": 1, "disagree": 0, "too_close_to_tell": 2}, "mean_difference": 0.3, "mean_absolute_difference_as_percent_of_the_mean_size": 3.4, "mean_absolute_difference_in_changes_between_members_as_percent_of_their_mean_size": 47.4}, "ωB97M-V in C-PCM against ωB97M-V": {"on_each_member's_sign": {"agree": 3, "disagree": 0}, "on_each_pair's_order": {"agree": 1, "disagree": 1, "too_close_to_tell": 1}, "mean_difference": 13.1, "mean_absolute_difference_as_percent_of_the_mean_size": 32.3, "mean_absolute_difference_in_changes_between_members_as_percent_of_their_mean_size": 109.2}}}, {"quantity": "the path's highest free energy above the separate reactants at 25 °C, in kJ/mol", "methods_and_checks": ["Each cluster is a free molecule, whose name gives the bond that breaks after a dash, or as atoms 1 and 2 of its SMILES, and one step's rate isn't a film's etch rate. The functionals' values are def2-TZVPD single points by PySCF 2.15.1, in SMD water unless another continuum is named, on B3LYP-D4's structures, which a learned potential proposed, and with B3LYP-D4's vibrations. Any CCSD(T) is Psi4 1.11's DLPNO, with MP2's correction to the basis limit and ωB97M-V's solvation. The separate reactants are the cluster alone, and the etchant with its waters, each at 1 mol/L but for water, which is pure. Every method's barrier is along the path whose top is the lowest found by ωB97M-V, though it may start from a minimum beside that path, and every method's highest free energy is on that same path, which needn't be the lowest by the other methods. These calculations missed their check against measurements. ωB97M-V's barriers are 13 kJ/mol (17%) off on average for molecules in water, and order 49 of 53 clearly different pairs rightly, but its differences are about as far off as the measured ones are large. Against films' etch rates it's 27 kJ/mol (30%) off for Si, Ge and their compounds, and 44 (54%) too low for metals' oxides. It orders only 24 of 35 clear pairs of films rightly, and wrongly makes nitride faster than silica in dilute HF, and Ge slower than Si in H₂O₂.", "A metal starts with at most four neighbours here, fewer than it has in many solids, and so may react far more easily than its film. Its levels include its uptake of water, which is taken to be fast, so they aren't like for like with a nonmetal's. It can take up only the case's own few waters, which it shares with any second metal, so it may still have too few."], "members": [{"member": "[Al(OH)₃–OSi(OH)₃]⁻", "ωB97M-V": 8.8, "PBE0-D3(BJ)": 4.6, "r²SCAN-D4": -0.7, "LC-ωPBE-D3(BJ)": 9.2}, {"member": "[Ga(OH)₃–OSi(OH)₃]⁻", "ωB97M-V": 2.6, "PBE0-D3(BJ)": -3.4, "r²SCAN-D4": -8.7, "LC-ωPBE-D3(BJ)": 4.3, "ωB97M-V in C-PCM": -1.3}, {"member": "[In(OH)₃–OSi(OH)₃]⁻", "ωB97M-V": -33.0, "PBE0-D3(BJ)": -33.2, "r²SCAN-D4": -45.5, "LC-ωPBE-D3(BJ)": -31.3, "ωB97M-V in C-PCM": -32.2}]}, {"quantity": "the free energy of the whole reaction with the neutral reagent, between separate molecules with no explicit water at 25 °C, in kJ/mol", "methods_and_checks": ["Each cluster is a free molecule, whose name gives the bond that breaks after a dash, or as atoms 1 and 2 of its SMILES, and one step's rate isn't a film's etch rate. The functionals' values are def2-TZVPD single points by PySCF 2.15.1, in SMD water unless another continuum is named, on B3LYP-D4's structures, which a learned potential proposed, and with B3LYP-D4's vibrations. Any CCSD(T) is Psi4 1.11's DLPNO, with MP2's correction to the basis limit and ωB97M-V's solvation. The separate reactants are the cluster alone, and the etchant with its waters, each at 1 mol/L but for water, which is pure.", "Against eight measured equilibria, ωB97M-V's net reactions are 28 kJ/mol (109%) too favourable for the four in which HF replaces a borate's OH, and 6 (47%) off on average for the rest."], "members": [{"member": "[Al(OH)₃–OSi(OH)₃]⁻", "ωB97M-V": -31.8, "PBE0-D3(BJ)": -35.1, "r²SCAN-D4": -33.6, "LC-ωPBE-D3(BJ)": -35.2, "CCSD(T)": -32.7, "ωB97M-V in C-PCM": -34.6}, {"member": "[Ga(OH)₃–OSi(OH)₃]⁻", "ωB97M-V": -35.5, "PBE0-D3(BJ)": -37.9, "r²SCAN-D4": -37.3, "LC-ωPBE-D3(BJ)": -36.8, "CCSD(T)": -35.7, "ωB97M-V in C-PCM": -41.4}, {"member": "[In(OH)₃–OSi(OH)₃]⁻", "ωB97M-V": -43.6, "PBE0-D3(BJ)": -47.0, "r²SCAN-D4": -46.8, "LC-ωPBE-D3(BJ)": -45.3, "CCSD(T)": -42.7, "ωB97M-V in C-PCM": -42.7}], "agreement": {"margin": 4.0, "all methods": {"on_each_member's_sign": {"agree": 3, "disagree": 0}, "on_each_pair's_order": {"agree": 1, "disagree": 0, "too_close_to_tell": 2}}, "PBE0-D3(BJ) against ωB97M-V": {"on_each_member's_sign": {"agree": 3, "disagree": 0}, "on_each_pair's_order": {"agree": 2, "disagree": 0, "too_close_to_tell": 1}, "mean_difference": -3.03, "mean_absolute_difference_as_percent_of_the_mean_size": 8.2, "mean_absolute_difference_in_changes_between_members_as_percent_of_their_mean_size": 8.5}, "r²SCAN-D4 against ωB97M-V": {"on_each_member's_sign": {"agree": 3, "disagree": 0}, "on_each_pair's_order": {"agree": 2, "disagree": 0, "too_close_to_tell": 1}, "mean_difference": -2.27, "mean_absolute_difference_as_percent_of_the_mean_size": 6.1, "mean_absolute_difference_in_changes_between_members_as_percent_of_their_mean_size": 11.9}, "LC-ωPBE-D3(BJ) against ωB97M-V": {"on_each_member's_sign": {"agree": 3, "disagree": 0}, "on_each_pair's_order": {"agree": 2, "disagree": 0, "too_close_to_tell": 1}, "mean_difference": -2.13, "mean_absolute_difference_as_percent_of_the_mean_size": 5.8, "mean_absolute_difference_in_changes_between_members_as_percent_of_their_mean_size": 17.8}, "CCSD(T) against ωB97M-V": {"on_each_member's_sign": {"agree": 3, "disagree": 0}, "on_each_pair's_order": {"agree": 2, "disagree": 0, "too_close_to_tell": 1}, "mean_difference": -0.0667, "mean_absolute_difference_as_percent_of_the_mean_size": 1.8, "mean_absolute_difference_in_changes_between_members_as_percent_of_their_mean_size": 15.3}, "ωB97M-V in C-PCM against ωB97M-V": {"on_each_member's_sign": {"agree": 3, "disagree": 0}, "on_each_pair's_order": {"agree": 1, "disagree": 0, "too_close_to_tell": 2}, "mean_difference": -2.6, "mean_absolute_difference_as_percent_of_the_mean_size": 8.7, "mean_absolute_difference_in_changes_between_members_as_percent_of_their_mean_size": 57.6}}}]}